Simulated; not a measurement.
{"formula": "FePt2Cu", "space_group": "Pmmm", "property": "electric field gradients and quadrupole couplings", "method": {"name": "r²SCAN", "program": "dft", "known_error": "These runs use the DFT code's usual PAW data, as the ground state did."}, "notes": ["The gradients are for atoms at rest. Vzz is the tensor's principal value of largest size. A coupling is the size of eQVzz/h, for the isotope's tabulated quadrupole moment Q (Stone, IAEA, INDC(NDS)-0833, 2021).", "Spin–orbit coupling is left out, which can move the gradients at and beside Pt. In our tests it moved some heavy elements' by next to nothing, and Bi's in Bi₂Se₃ by over half.", "We haven't compared a gradient at Pt with measurement, so the known error doesn't cover it.", "The gradients are those of the magnetic state, whose order, uneven filling of the orbitals or slight distortion can give a site a gradient or an asymmetry that the structure's symmetry forbids. Where it makes a site's atoms differ, the largest is given. An NQR line leaves out the hyperfine field of that order, which would split it.", "The remaining notes are on the crystal's structure and ground state.", "r²SCAN puts the magnetic metals Cr, Fe and Co too low in energy beside many of their compounds, so one that has been made can seem unstable, most of all where that element is among its competing phases.", "r²SCAN can give a metal moments that are too large, or that the real one lacks, and can choose the wrong order."], "caution": "Some of these results are doubtful; see the notes after them.", "values": {"sites": {"Fe": {"Vzz_1e21_V_per_m2": 2.43, "asymmetry": 0.1}, "Pt": {"Vzz_1e21_V_per_m2": 12.6, "asymmetry": 0.12, "Vzz_axis": "along b"}, "Cu": {"Vzz_1e21_V_per_m2": 1.46, "asymmetry": 0.53, "isotope": "63Cu", "quadrupole_coupling_size_MHz": 7.77, "highest_NQR_line_MHz": 4.07}}}, "structure": {"cell": {"a": 2.77, "b": 3.555, "c": 5.562}, "sites": [["Fe", "1a", 0, 0, 0], ["Pt", "2t", 0.5, 0.5, 0.2511], ["Cu", "1c", 0, 0, 0.5]], "relaxed_in": "r²SCAN", "starting_structure": "a calculated one from the Alexandria database"}, "ground_state": {"method": "r²SCAN", "program": "dft", "energy_above_hull_meV_per_atom": 16, "magnetic_order": "ferromagnetic"}, "notes_on_the_results": {"notes": ["By Löwdin's projections in the DFT code, Pt's d orbitals hold 9.11 electrons, and dxy + dx²−y² − (dxz + dyz)/2 − dz² is −0.06, with z along the axis of Vzz. These counts move charge from anions to cations, so they compare only between sites with like neighbours, and to about 0.03 electron. A positive imbalance makes Vzz more positive, but uneven p orbitals, which aren't counted, often outweigh it.", "The gradient at Pt is what is left of large parts that cancel.", "At Fe and Cu, a coarser mesh of k-points may change the gradient by up to a quarter, or by 0.04 × 10²¹ V/m² where it is small.", "The remaining notes are on the crystal's structure and ground state.", "The crystal lies 16 meV per atom above another structure of this formula, one from OQMD in space group I4/mmm."]}, "run_times": {"this_property": ["r²SCAN single point with electric field gradients (4 atoms, 17,864 k-points, spin-polarised): 68 s on 16 vCPUs (Intel Xeon).", "r²SCAN single point with electric field gradients on a coarser k-mesh as a check (4 atoms, 7,106 k-points, spin-polarised): 29 s on 16 vCPUs (Intel Xeon).", "r²SCAN single point (4 atoms, 3,808 k-points, spin-polarised): 45 s on 16 vCPUs (AMD EPYC).", "Together these used 38 vCPU-minutes."]}}